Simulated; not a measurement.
{"material": "amorphous SiO₂/largely crystalline HfO₂ with an oxide layer of 50% Be and 50% Y", "family": "dipole layers between amorphous silica and largely crystalline hafnia", "design": {"dopant": "Be", "codopant": "Y", "share": 50}, "added_cations_1e14_per_cm2": {"Be": 3.63, "Y": 3.63}, "method": "Learned potentials made this structure. NEP89 quenched the two films, and PET-MAD relaxed them, and then, with every mass set to 25 u, melted the middle of the stack at 5000 K, held it at 3200 K for 4.5 ps, cooled it to 1400 K in 9 ps and then to 100 K, and relaxed it. r²SCAN at 500 eV (PAW, Γ point, dipole correction) then relaxed it for up to 12 steps, towards 0.12 eV/Å. Atoms tagged 0 stayed where the potentials put them, and those tagged 2 moved as one body. The undoped stacks' and crystalline oxides' values were calculated beforehand in the DFT code, with the same PAW files. A threshold shift is the vacuum step of a blank, which is the same stack with a layer of HfO₂, less this stack's.", "check_against_measurements": "This method missed its check: for six elements, differences between mean shifts were 0.32 V off, where 0.25 was allowed and predicting no change gives 0.44. That supports a large change's direction, and not its size. The other quantities are unchecked. No measured shift was compared for Be. Measured with Y alone, in other stacks: −0.14 V for 0.1 nm of its oxide, and −0.22 V for 0.7 nm (Zheng et al., IEEE Transactions on Electron Devices, 2022).", "limits": "There is no silicon channel, gate metal or fixed charge, and the layer was put at the interface by hand. The potentials have no explicit long-range electrostatics. PET-MAD's energies favour large dipoles more than r²SCAN's do, so it probably exaggerates differences between layers. The slab's free faces can set its gap. The melt's height is fixed by an assumed volume for each oxide, which the added thickness mostly repeats.", "note": "This is one small glass. Its step scatters from glass to glass by 0.6 to 1.2 V, depending on the layer, so only the mean of many is a prediction. A state's shares are as the DFT code divides it among the atoms, and another division would give other shares.", "zero_of_the_shifts": "The blank only adds HfO₂ to HfO₂, which should shift nothing, yet its vacuum step lies 0.26 ± 0.05 V from that of the stack with no layer, for an unknown cause. So the zero of these shifts is unsure by about that much, and those from the blank were mostly more negative than the measured ones. This layer's mean shift is negative from the blank and positive from the stack with no layer, so the calculation doesn't show which way it moves a threshold.", "threshold_shift_of_all_cells_V": {"mean": -0.148, "standard_error": 0.07, "cells": 128, "mean_from_the_stack_with_no_layer": 0.117}, "r2SCAN": {"vacuum_step_hafnia_less_silica_eV": -1.098, "slab_gap_eV": 4.568, "highest_filled_state_shares": {"Si": 0.0, "O": 0.95, "Hf": 0.04, "Y": 0.0, "Be": 0.0}, "lowest_empty_state_shares": {"Si": 0.0, "O": 0.4, "Hf": 0.6, "Y": 0.0, "Be": 0.0}, "threshold_shift_V": -0.43, "largest_force_left_eV_per_angstrom": 0.903, "dopants": {"Be": {"effective_coordination_number": 3.13, "oxygen_bond_angstrom": 1.582, "share_of_its_oxygens_on_Si": 0.82, "share_of_its_oxygens_on_Hf": 0.18}, "Y": {"effective_coordination_number": 4.54, "oxygen_bond_angstrom": 2.214, "share_of_its_oxygens_on_Si": 0.65, "share_of_its_oxygens_on_Hf": 0.4}}, "Si_O_Si_bridges": 40, "oxygens_on_one_Si": 16, "O_O_bonds": 0}, "structure_from_the_learned_potentials": {"cell_angstrom": [10.5, 10.5, 28.0], "elements": "Si O O O O O O O O O Si O Si O O Si Si Si O O O O Si O O O O O Si O O Si O O O Si Si O O O O O O O O Si O Si O O Si Si Si O Si Si Si Si O O Si O O Si O O O Si O O Si O O O Hf Hf Hf O O Hf Hf O O O O Hf O O O Hf O O Hf O O O Hf O O Hf Hf Hf O Hf O O O O Hf O Hf O O O Hf Hf O O O O Hf O Hf O Hf O O O O Hf O O O O O O O Hf O O O O Hf Hf Y Y O O Be O Be Y O O Be O O O Y Be O O", "tags": "101111111000101100001001001001001111110001001000101111111000110011000111211211111111222211121212121221211221222221112122212122121222112111211222111111111111111111", "positions_angstrom": [[6.504, 4.659, 11.583], [1.604, 3.578, 8.451], [8.829, 1.703, 9.546], [2.013, 4.781, 10.744], [7.687, 3.743, 10.983], [0.603, 0.263, 9.801], [6.28, 0.517, 12.226], [5.489, 4.788, 10.336], [4.452, 1.075, 10.361], [5.848, 6.997, 8.813], [1.526, 3.075, 6.918], [8.261, 9.441, 5.186], [8.892, 2.716, 10.805], [1.726, 1.472, 6.852], [9.692, 6.947, 11.819], [0.585, 7.775, 11.685], [8.939, 3.014, 5.832], [4.393, 4.19, 6.86], [9.164, 0.213, 7.309], [5.529, 4.785, 5.801], [1.33, 3.177, 13.131], [5.599, 0.946, 6.015], [9.341, 0.075, 5.692], [8.766, 1.685, 12.101], [7.541, 5.536, 7.371], [2.897, 3.779, 6.254], [5.317, 8.576, 12.882], [0.413, 10.182, 5.43], [8.28, 0.438, 8.63], [1.869, 6.981, 12.208], [4.138, 5.215, 8.092], [7.196, 8.347, 5.819], [10.245, 3.552, 10.52], [8.355, 9.682, 9.572], [0.363, 9.107, 12.617], [2.26, 2.057, 12.409], [1.441, 9.509, 9.315], [7.71, 8.661, 11.797], [1.435, 9.415, 7.67], [3.192, 10.084, 5.782], [8.231, 4.339, 5.129], [1.948, 2.206, 10.838], [5.116, 2.912, 7.555], [6.744, 0.899, 8.345], [8.25, 6.828, 9.68], [7.1, 5.345, 5.811], [7.702, 2.66, 6.856], [7.386, 6.855, 8.314], [2.944, 9.457, 9.901], [7.171, 6.848, 5.131], [1.312, 3.496, 10.069], [4.791, 5.92, 9.39], [0.5, 3.738, 14.422], [5.909, 4.04, 12.954], [4.389, 10.153, 9.629], [8.184, 7.147, 11.272], [6.17, 9.373, 11.824], [1.708, 10.411, 6.414], [7.702, 8.119, 7.348], [9.097, 1.572, 5.041], [2.745, 4.756, 15.739], [3.648, 6.078, 15.984], [4.488, 10.1, 8.011], [6.295, 1.896, 7.153], [0.678, 8.247, 10.126], [4.415, 4.049, 17.454], [5.653, 8.899, 5.836], [4.717, 10.113, 6.402], [10.487, 3.394, 6.343], [1.337, 5.08, 14.93], [2.87, 5.866, 11.562], [3.737, 6.618, 10.396], [4.864, 5.941, 22.959], [1.364, 5.915, 19.3], [5.542, 5.761, 17.254], [6.302, 9.444, 21.432], [0.101, 2.371, 17.588], [3.956, 2.373, 19.2], [9.512, 0.678, 17.259], [8.071, 0.593, 18.824], [2.674, 7.694, 18.884], [4.106, 0.922, 17.088], [6.676, 0.679, 17.324], [6.641, 5.79, 19.137], [2.422, 5.943, 22.908], [1.052, 2.443, 21.427], [10.114, 9.443, 22.959], [5.188, 0.694, 21.141], [4.546, 8.911, 15.711], [5.468, 2.368, 17.735], [9.167, 9.369, 18.921], [10.437, 7.693, 21.144], [5.392, 9.541, 17.312], [5.189, 7.692, 21.146], [3.93, 6.138, 18.757], [10.438, 4.194, 21.143], [0.174, 9.412, 17.349], [2.422, 2.444, 22.9], [9.163, 5.992, 19.07], [8.968, 4.192, 22.536], [6.305, 2.443, 21.437], [8.104, 4.193, 18.837], [10.114, 5.942, 22.959], [7.935, 7.719, 18.781], [3.884, 9.351, 18.682], [5.188, 4.192, 21.145], [2.464, 0.691, 20.945], [7.152, 6.112, 11.984], [1.053, 5.944, 21.433], [2.422, 9.447, 22.906], [3.716, 4.191, 22.533], [7.673, 2.446, 22.915], [7.716, 4.188, 20.952], [7.174, 1.992, 14.378], [2.964, 4.237, 18.913], [0.115, 6.026, 17.646], [7.716, 0.698, 20.952], [1.396, 2.548, 19.21], [7.715, 7.693, 20.951], [4.863, 9.442, 22.956], [3.716, 0.691, 22.53], [1.908, 4.422, 17.197], [6.302, 5.942, 21.435], [6.899, 3.946, 17.152], [3.717, 7.691, 22.534], [7.673, 9.446, 22.906], [6.644, 9.465, 19.3], [2.466, 4.194, 20.946], [1.348, 9.472, 19.24], [8.967, 7.692, 22.535], [10.116, 2.442, 22.956], [10.437, 0.692, 21.141], [1.454, 7.664, 17.326], [6.215, 5.873, 15.369], [4.863, 2.44, 22.959], [6.634, 2.457, 19.334], [9.127, 2.408, 19.052], [2.825, 0.682, 18.876], [7.673, 5.944, 22.908], [9.433, 7.646, 17.154], [9.672, 4.223, 17.322], [2.465, 7.692, 20.95], [1.053, 9.443, 21.431], [8.968, 0.692, 22.535], [7.44, 3.983, 14.792], [9.564, 10.31, 11.139], [6.395, 7.732, 17.421], [0.96, 9.844, 15.306], [7.39, 1.431, 13.039], [0.753, 2.541, 15.57], [1.012, 9.908, 13.771], [4.758, 7.177, 14.344], [9.485, 4.126, 14.214], [1.523, 0.738, 17.387], [4.912, 1.387, 11.739], [1.933, 0.662, 13.23], [5.555, 9.262, 10.338], [3.555, 3.574, 14.932], [2.479, 1.039, 15.439], [4.267, 3.848, 13.368], [3.891, 2.333, 12.632], [3.731, 5.338, 12.829]]}, "structure_after_r2SCAN": {"cell_angstrom": [10.5, 10.5, 28.0], "elements": "Si O O O O O O O O O Si O Si O O Si Si Si O O O O Si O O O O O Si O O Si O O O Si Si O O O O O O O O Si O Si O O Si Si Si O Si Si Si Si O O Si O O Si O O O Si O O Si O O O Hf Hf Hf O O Hf Hf O O O O Hf O O O Hf O O Hf O O O Hf O O Hf Hf Hf O Hf O O O O Hf O Hf O O O Hf Hf O O O O Hf O Hf O Hf O O O O Hf O O O O O O O Hf O O O O Hf Hf Y Y O O Be O Be Y O O Be O O O Y Be O O", "tags": "101111111000101100001001001001001111110001001000101111111000110011000111211211111111222211121212121221211221222221112122212122121222112111211222111111111111111111", "positions_angstrom": [[6.723, 4.644, 11.347], [1.604, 3.578, 8.451], [8.867, 1.704, 9.556], [2.27, 4.656, 10.677], [8.056, 4.033, 10.689], [0.57, 0.088, 9.892], [6.472, 0.563, 12.153], [5.635, 4.718, 10.178], [4.693, 1.02, 10.15], [5.848, 6.997, 8.813], [1.526, 3.075, 6.918], [8.261, 9.441, 5.186], [9.03, 2.777, 10.746], [1.726, 1.472, 6.852], [9.732, 6.996, 11.794], [0.724, 7.67, 11.6], [8.939, 3.014, 5.832], [4.393, 4.19, 6.86], [9.164, 0.213, 7.309], [5.529, 4.785, 5.801], [1.89, 3.041, 12.769], [5.599, 0.946, 6.015], [9.341, 0.075, 5.692], [8.727, 1.922, 12.14], [7.541, 5.536, 7.371], [2.897, 3.779, 6.254], [5.363, 8.875, 13.167], [0.413, 10.182, 5.43], [8.28, 0.438, 8.63], [1.915, 6.752, 12.192], [4.138, 5.215, 8.092], [7.196, 8.347, 5.819], [10.5, 3.38, 10.616], [8.346, 9.732, 9.654], [0.648, 9.075, 12.449], [2.729, 1.894, 12.008], [1.466, 9.407, 9.316], [7.722, 8.654, 11.876], [1.435, 9.415, 7.67], [3.192, 10.084, 5.782], [8.231, 4.339, 5.129], [2.248, 2.039, 10.483], [5.116, 2.912, 7.555], [6.744, 0.899, 8.345], [8.276, 6.876, 9.664], [7.1, 5.345, 5.811], [7.702, 2.66, 6.856], [7.386, 6.855, 8.314], [2.97, 9.465, 9.913], [7.171, 6.848, 5.131], [1.507, 3.403, 10.04], [4.832, 5.887, 9.365], [1.267, 3.408, 14.216], [6.354, 3.768, 12.644], [4.44, 10.061, 9.613], [8.226, 7.194, 11.249], [6.2, 9.396, 11.918], [1.708, 10.411, 6.414], [7.702, 8.119, 7.348], [9.097, 1.572, 5.041], [3.651, 4.274, 15.343], [4.476, 5.596, 15.507], [4.488, 10.1, 8.011], [6.295, 1.896, 7.153], [0.864, 8.018, 10.014], [5.825, 3.731, 16.812], [5.653, 8.899, 5.836], [4.717, 10.113, 6.402], [10.487, 3.394, 6.343], [2.126, 4.716, 14.819], [3.041, 5.743, 11.564], [3.861, 6.598, 10.432], [6.348, 5.589, 22.376], [2.811, 5.614, 18.685], [6.891, 5.541, 16.865], [7.787, 9.092, 20.85], [1.498, 2.051, 17.184], [5.426, 1.984, 18.47], [10.883, 0.371, 16.767], [9.458, 0.308, 18.247], [4.118, 7.377, 18.225], [5.496, 0.388, 16.449], [8.081, 0.218, 16.729], [8.05, 5.459, 18.642], [3.906, 5.591, 22.325], [2.536, 2.091, 20.844], [11.598, 9.09, 22.376], [6.672, 0.342, 20.558], [5.565, 7.87, 16.052], [6.877, 1.967, 16.806], [10.592, 9.06, 18.419], [11.921, 7.341, 20.562], [6.804, 9.108, 17.066], [6.673, 7.34, 20.563], [5.354, 5.76, 18.251], [11.922, 3.842, 20.56], [1.534, 9.08, 16.858], [3.906, 2.091, 22.318], [10.582, 5.646, 18.522], [10.452, 3.839, 21.953], [7.789, 2.09, 20.854], [9.466, 3.831, 18.249], [11.598, 5.59, 22.376], [9.456, 7.373, 18.252], [5.358, 9.069, 18.475], [6.672, 3.839, 20.562], [3.948, 0.338, 20.362], [7.126, 6.156, 11.904], [2.537, 5.591, 20.85], [3.906, 9.094, 22.323], [5.2, 3.838, 21.95], [9.157, 2.093, 22.332], [9.2, 3.836, 20.369], [7.328, 1.94, 14.562], [4.453, 3.796, 18.348], [1.486, 5.694, 17.083], [9.2, 0.346, 20.369], [2.879, 2.116, 18.745], [9.199, 7.34, 20.368], [6.347, 9.09, 22.374], [5.2, 0.339, 21.948], [3.146, 3.721, 16.811], [7.786, 5.589, 20.852], [8.276, 3.831, 16.528], [5.201, 7.339, 21.952], [9.157, 9.094, 22.323], [8.065, 9.117, 18.752], [3.95, 3.842, 20.364], [2.788, 9.121, 18.646], [10.451, 7.34, 21.952], [11.6, 2.089, 22.373], [11.921, 0.34, 20.558], [2.796, 7.365, 16.758], [7.177, 5.695, 14.85], [6.347, 2.088, 22.376], [8.058, 2.117, 18.557], [10.558, 2.074, 18.614], [4.255, 0.343, 18.298], [9.157, 5.592, 22.325], [10.824, 7.32, 16.614], [11.029, 3.853, 16.871], [3.949, 7.34, 20.368], [2.537, 9.091, 20.848], [10.452, 0.34, 21.953], [8.224, 3.909, 14.3], [9.556, 10.34, 11.248], [7.988, 7.386, 16.894], [2.111, 9.514, 14.809], [7.409, 1.509, 13.092], [1.732, 2.113, 15.095], [1.73, 9.746, 13.368], [5.497, 6.871, 14.135], [10.264, 3.829, 14.027], [2.908, 0.436, 16.818], [5.304, 1.435, 11.41], [2.578, 0.464, 12.758], [5.516, 9.157, 10.478], [4.316, 3.087, 14.495], [3.652, 0.677, 14.834], [4.746, 3.638, 13.019], [4.308, 2.327, 12.19], [4.097, 5.18, 12.664]]}, "run_times": ["melt and quench of 2 cells with the learned potential PET-MAD, 64 runs (162 atoms): 2,547 to 5,842 s each on 4 vCPUs (AMD EPYC, Intel Xeon).", "r²SCAN relaxation, 128 runs (162 atoms): 96 to 943 s each on 16 vCPUs (AMD EPYC, Intel Xeon).", "HSE06 single point, 4 runs (162 atoms): 410 to 901 s each on 16 vCPUs (AMD EPYC, Intel Xeon)."]}